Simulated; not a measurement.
{"formula": "Ba2AgSi3", "space_group": "Fddd", "property": "electric field gradients and quadrupole couplings", "method": {"name": "r²SCAN", "program": "dft", "known_error": "In our tests on 74 crystals, 83 quadrupole couplings of various elements lay typically 10% from the measured ones, and within 25% four times in five, though small ones can be far off."}, "notes": ["The gradients are for atoms at rest. Vzz is the tensor's principal value of largest size. A coupling is the size of eQVzz/h, for the isotope's tabulated quadrupole moment Q (Stone, IAEA, INDC(NDS)-0833, 2021). A site's number counts its element's sites in the structure's order.", "The remaining notes are on the crystal's structure and ground state.", "In an intermetallic compound, boride, carbide or silicide of a transition metal, the gap in r²SCAN can be too wide as well as too narrow."], "caution": "The crystal's structure or ground state is in some doubt; see the notes after the results.", "structure": {"origin_choice": 2, "cell": {"a": 8.615, "b": 14.934, "c": 19.893}, "sites": [["Ba", "16g", 0.125, 0.125, 0.0006], ["Ba", "16g", 0.125, 0.125, 0.5004], ["Ag", "16f", 0.125, 0.292, 0.125], ["Si", "16f", 0.125, 0.4653, 0.125], ["Si", "32h", 0.114, 0.2953, 0.878]], "relaxed_in": "r²SCAN", "starting_structure": "a measured one from the Crystallography Open Database"}, "values": {"sites": {"Ba1": {"Vzz_1e21_V_per_m2": -5.74, "asymmetry": 0.62, "Vzz_axis": "along c", "isotope": "137Ba", "quadrupole_coupling_size_MHz": 32.8, "highest_NQR_line_MHz": 17.4}, "Ba2": {"Vzz_1e21_V_per_m2": -5.44, "asymmetry": 0.73, "Vzz_axis": "along c", "isotope": "137Ba", "quadrupole_coupling_size_MHz": 31.0, "highest_NQR_line_MHz": 16.8}, "Ag": {"Vzz_1e21_V_per_m2": 19.4, "asymmetry": 0.03}, "Si1": {"Vzz_1e21_V_per_m2": 1.48, "asymmetry": 0.08}, "Si2": {"Vzz_1e21_V_per_m2": 1.32, "asymmetry": 0.3}}}, "ground_state": {"method": "r²SCAN", "program": "dft", "energy_above_hull_meV_per_atom": 0, "magnetic_order": "none"}, "notes_on_the_results": {"notes": ["The remaining notes are on the crystal's structure and ground state.", "Learned potentials relaxed some other structures of this formula and put them higher, and DFT didn't calculate them, so one may still be lower."]}, "run_times": {"this_property": ["r²SCAN single point with electric field gradients (24 atoms, 75 k-points): 15 s on 16 vCPUs (AMD EPYC)."]}}